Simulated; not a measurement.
{"material": "amorphous La₀.₇Be₀.₃O₁.₃₅ on SiGe", "family": "amorphous insulators on silicon, germanium and other cubic channels", "design": {"channel": "SiGe", "host": "La", "guest": "Be", "share": 0.3, "nitrogen": 0}, "what": "one cell of amorphous La₀.₇Be₀.₃O₁.₃₅", "formula": "Be13La30O58", "method": "Quenched from the melt with the learned potential PET-MAD, which also gave the vibrations, and relaxed with its cell in r²SCAN (our DFT code). The gap with vibrations is from one snapshot, so its difference from the gap at rest is noisy. A gap is at Γ. It passes over one filled level for every 20 anions, and up to as many empty ones that are spread over fewer than ten atoms. The optical permittivity is from r²SCAN in VASP.", "check_against_measurements": {"summary": "This method failed its check, against internal photoemission from one group on 12 channels and photoemission from seven groups on silicon. Between channels, a change in the insulator's conduction edge over the channel's valence edge was 0.68 eV off (root mean square), where 0.5 was allowed and predicting no change gives 0.70. A change of insulator was 0.69 eV off for electrons, against 0.64, and 0.87 for holes, against 0.92. Without silica, both were about twice as far off as predicting no change. Against internal photoemission, the conduction edges of insulators other than silica lay 0.5 eV too low on silicon, on average, and 0.5 eV too high on germanium. Barriers for holes were 0.7 eV too high on average, and Al₂O₃'s and HfO₂'s on silicon 0.9 to 2.3 eV too high. Nine of the alloy channels weren't compared, SiGe among them. The channel's gap, which the barrier for electrons subtracts, is unchecked, as are the density, the permittivity and the bonds.", "properties": {}}, "caveats": ["By our own rule, a cell is partly crystallised if its cations' strongest Bragg peak is over half a perfect crystal's. Glassy ones have 0.15 to 0.4 of it, and some lie between.", "The hybrid's gaps of these glasses can miss those of real films by about 2 eV either way. Silica's is 9.9 eV against a measured 8.9 (Afanas'ev and Stesmans, 2000)."], "quench_ps": 14.1, "partly_crystallised": false, "density_g_cm3": 5.605, "optical_permittivity_zz": 3.918, "gap_ev": {"r2scan": 4.074, "hse06": 5.116, "dielectric_dependent_pbe0": 5.9, "dielectric_dependent_pbe0_with_vibrations": 5.673}, "cations": {"Be": {"anions_around": 3.538, "median_bond_angstrom": 1.613}, "La": {"anions_around": 6.567, "median_bond_angstrom": 2.468}}, "largest_force_left_ev_angstrom": 0.047, "structure_from_learned_potential": {"lattice_angstrom": [[11.587, 0.0, 0.0], [0.0, 11.587, 0.0], [0.0, 0.0, 11.587]], "sites_fractional": [["O", 0.0123, 0.1054, 0.7146], ["Be", 0.6549, 0.1912, 0.8549], ["La", 0.5735, 0.7936, 0.8118], ["O", 0.1924, 0.6938, 0.9236], ["Be", 0.2763, 0.4273, 0.585], ["O", 0.6959, 0.3156, 0.814], ["O", 0.0294, 0.5635, 0.5325], ["Be", 0.5964, 0.0353, 0.7869], ["O", 0.5981, 0.4954, 0.4591], ["O", 0.3741, 0.2985, 0.283], ["La", 0.5503, 0.2407, 0.1796], ["O", 0.5619, 0.7546, 0.0221], ["O", 0.0564, 0.786, 0.1183], ["O", 0.796, 0.8255, 0.4131], ["La", 0.2245, 0.3807, 0.1104], ["La", 0.4067, 0.8934, 0.5551], ["O", 0.2303, 0.7688, 0.5267], ["O", 0.4432, 0.3833, 0.7222], ["La", 0.9267, 0.9189, 0.7536], ["O", 0.4508, 0.0639, 0.1616], ["O", 0.1188, 0.2635, 0.2296], ["La", 0.0616, 0.1646, 0.9123], ["O", 0.7346, 0.0857, 0.8022], ["La", 0.1766, 0.7026, 0.7225], ["O", 0.1506, 0.3837, 0.595], ["O", 0.3331, 0.5498, 0.1456], ["O", 0.3237, 0.8203, 0.1108], ["O", 0.4352, 0.6827, 0.4863], ["O", 0.8624, 0.9786, 0.5609], ["O", 0.5544, 0.8981, 0.4017], ["La", 0.1506, 0.8944, 0.9797], ["La", 0.0431, 0.0779, 0.5026], ["La", 0.9241, 0.2094, 0.2422], ["O", 0.2563, 0.5723, 0.3877], ["O", 0.9476, 0.2471, 0.4625], ["O", 0.0499, 0.7585, 0.3904], ["O", 0.9481, 0.7372, 0.8386], ["La", 0.4887, 0.5622, 0.6558], ["O", 0.9498, 0.3204, 0.83], ["La", 0.7173, 0.034, 0.4163], ["La", 0.637, 0.7072, 0.4417], ["O", 0.0481, 0.5195, 0.7571], ["O", 0.9052, 0.4233, 0.2928], ["O", 0.5263, 0.1619, 0.8066], ["La", 0.0037, 0.6224, 0.993], ["Be", 0.0067, 0.6885, 0.4989], ["O", 0.7168, 0.2051, 0.2904], ["La", 0.5071, 0.23, 0.6156], ["La", 0.4359, 0.5064, 0.3346], ["Be", 0.1942, 0.0117, 0.7294], ["O", 0.9241, 0.0304, 0.326], ["La", 0.1986, 0.6943, 0.2374], ["La", 0.5126, 0.3787, 0.9034], ["O", 0.079, 0.5339, 0.1973], ["La", 0.0969, 0.3968, 0.4012], ["O", 0.5525, 0.9635, 0.679], ["O", 0.9636, 0.9843, 0.9428], ["La", 0.6826, 0.6122, 0.0934], ["La", 0.3785, 0.665, 0.9879], ["O", 0.8961, 0.1888, 0.045], ["O", 0.1895, 0.9442, 0.377], ["O", 0.2355, 0.0688, 0.8417], ["O", 0.518, 0.5753, 0.8653], ["La", 0.3998, 0.0852, 0.9551], ["Be", 0.1547, 0.8329, 0.4383], ["O", 0.3844, 0.2772, 0.0206], ["O", 0.5695, 0.6647, 0.2568], ["Be", 0.2968, 0.6456, 0.5002], ["O", 0.3645, 0.3685, 0.4999], ["La", 0.9078, 0.8406, 0.2451], ["Be", 0.0736, 0.484, 0.6304], ["La", 0.8457, 0.2359, 0.6766], ["Be", 0.0405, 0.4169, 0.8418], ["Be", 0.8668, 0.8518, 0.5197], ["Be", 0.2834, 0.1217, 0.5143], ["O", 0.2092, 0.2, 0.4361], ["O", 0.6675, 0.6871, 0.6579], ["O", 0.6886, 0.2068, 0.5381], ["La", 0.7631, 0.0278, 0.0072], ["Be", 0.9466, 0.5312, 0.2272], ["O", 0.6242, 0.422, 0.0935], ["O", 0.8217, 0.4277, 0.6106], ["La", 0.5219, 0.8696, 0.1894], ["O", 0.1951, 0.0721, 0.0685], ["O", 0.9345, 0.7609, 0.5889], ["O", 0.647, 0.1961, 0.9981], ["O", 0.4062, 0.1352, 0.4666], ["Be", 0.3426, 0.2651, 0.4145], ["La", 0.7581, 0.3771, 0.4331], ["O", 0.7256, 0.9206, 0.1745], ["O", 0.2892, 0.5599, 0.6156], ["O", 0.5756, 0.968, 0.9113], ["La", 0.8028, 0.3534, 0.978], ["O", 0.869, 0.6297, 0.1779], ["O", 0.3934, 0.7611, 0.7412], ["La", 0.8455, 0.5945, 0.7169], ["La", 0.259, 0.0929, 0.2509], ["O", 0.2454, 0.0392, 0.6076], ["O", 0.1304, 0.8946, 0.7536], ["O", 0.0975, 0.4175, 0.9608], ["O", 0.8184, 0.5488, 0.9322]]}, "structure_after_r2scan": {"lattice_angstrom": [[11.311, 0.134, 0.049], [0.134, 11.805, 0.26], [0.049, 0.26, 11.571]], "sites_fractional": [["O", 0.0355, 0.1065, 0.7078], ["Be", 0.6451, 0.1878, 0.8273], ["La", 0.6324, 0.7775, 0.8301], ["O", 0.1722, 0.7103, 0.9351], ["Be", 0.2901, 0.4124, 0.6218], ["O", 0.6682, 0.3153, 0.7761], ["O", 0.0443, 0.5694, 0.5323], ["Be", 0.6089, 0.0206, 0.7751], ["O", 0.5843, 0.4635, 0.4753], ["O", 0.3914, 0.2843, 0.297], ["La", 0.5504, 0.2292, 0.1736], ["O", 0.5612, 0.7503, 0.0306], ["O", 0.0347, 0.7969, 0.1158], ["O", 0.8007, 0.8113, 0.4321], ["La", 0.2125, 0.3888, 0.1032], ["La", 0.4224, 0.8972, 0.5698], ["O", 0.235, 0.7811, 0.5314], ["O", 0.3959, 0.3917, 0.72], ["La", 0.9114, 0.9351, 0.7621], ["O", 0.4504, 0.0535, 0.1528], ["O", 0.1272, 0.2823, 0.2489], ["La", 0.0678, 0.1857, 0.9068], ["O", 0.7444, 0.0907, 0.7924], ["La", 0.1825, 0.7278, 0.7296], ["O", 0.1516, 0.387, 0.6387], ["O", 0.3304, 0.5461, 0.138], ["O", 0.3165, 0.8246, 0.1105], ["O", 0.4426, 0.6908, 0.5149], ["O", 0.8694, 0.9715, 0.5606], ["O", 0.5538, 0.8934, 0.4053], ["La", 0.1441, 0.9145, 0.9923], ["La", 0.0553, 0.0515, 0.4924], ["La", 0.9404, 0.2024, 0.2282], ["O", 0.2735, 0.6077, 0.383], ["O", 0.956, 0.2245, 0.459], ["O", 0.0613, 0.7676, 0.3874], ["O", 0.8307, 0.7914, 0.8821], ["La", 0.48, 0.5756, 0.6799], ["O", 0.9401, 0.3573, 0.7976], ["La", 0.7207, 0.0298, 0.4159], ["La", 0.6368, 0.6971, 0.4487], ["O", 0.0635, 0.5529, 0.7635], ["O", 0.9096, 0.418, 0.2841], ["O", 0.524, 0.1401, 0.7739], ["La", 0.9714, 0.6526, 0.9858], ["Be", 0.0283, 0.6963, 0.5016], ["O", 0.7251, 0.1967, 0.2805], ["La", 0.5217, 0.2695, 0.605], ["La", 0.4277, 0.495, 0.3398], ["Be", 0.1686, 0.0267, 0.7363], ["O", 0.926, 0.0232, 0.3197], ["La", 0.1883, 0.6871, 0.2181], ["La", 0.4874, 0.37, 0.903], ["O", 0.0645, 0.5403, 0.1538], ["La", 0.0842, 0.3746, 0.4417], ["O", 0.5918, 0.9274, 0.6828], ["O", 0.9571, 0.0043, 0.9443], ["La", 0.6673, 0.592, 0.0988], ["La", 0.3751, 0.6795, 0.9784], ["O", 0.89, 0.212, 0.0341], ["O", 0.2051, 0.9498, 0.37], ["O", 0.233, 0.0668, 0.8521], ["O", 0.5199, 0.5597, 0.8875], ["La", 0.4154, 0.0793, 0.9434], ["Be", 0.172, 0.8353, 0.4257], ["O", 0.3756, 0.2644, 0.0284], ["O", 0.5675, 0.6485, 0.2701], ["Be", 0.2998, 0.6594, 0.5053], ["O", 0.3424, 0.3685, 0.4993], ["La", 0.8943, 0.8358, 0.2511], ["Be", 0.1294, 0.519, 0.6345], ["La", 0.8607, 0.2328, 0.6574], ["Be", 0.0615, 0.424, 0.8131], ["Be", 0.8759, 0.8436, 0.5326], ["Be", 0.2915, 0.1183, 0.5373], ["O", 0.2145, 0.1899, 0.4491], ["O", 0.6771, 0.6537, 0.6581], ["O", 0.7009, 0.2037, 0.5271], ["La", 0.7619, 0.0319, 0.0074], ["Be", 0.9399, 0.527, 0.2137], ["O", 0.6172, 0.4033, 0.0925], ["O", 0.8514, 0.4156, 0.5608], ["La", 0.517, 0.8623, 0.1957], ["O", 0.1522, 0.0962, 0.087], ["O", 0.9576, 0.7595, 0.6026], ["O", 0.6256, 0.1959, 0.9699], ["O", 0.419, 0.1407, 0.4992], ["Be", 0.3427, 0.2577, 0.4263], ["La", 0.7501, 0.3645, 0.4025], ["O", 0.7158, 0.929, 0.1821], ["O", 0.2687, 0.5657, 0.6172], ["O", 0.5894, 0.9618, 0.9066], ["La", 0.7853, 0.3563, 0.9445], ["O", 0.853, 0.6298, 0.1822], ["O", 0.3937, 0.7466, 0.7655], ["La", 0.8681, 0.5593, 0.6787], ["La", 0.2628, 0.1054, 0.2475], ["O", 0.2468, 0.0252, 0.6186], ["O", 0.1143, 0.9023, 0.7762], ["O", 0.1282, 0.3796, 0.9235], ["O", 0.8097, 0.5464, 0.9382]]}, "run_times": ["r²SCAN and HSE06 on the channel's crystal in our DFT code (8 atoms): 40 s on 16 vCPUs (AMD EPYC).", "melt, quench and vibrations of the glass with PET-MAD, 6 runs (101 atoms): 2,463 to 2,629 s each on 4 vCPUs (AMD EPYC).", "r²SCAN relaxation of the glass in our DFT code, 6 runs (101 atoms): 337 to 591 s each on 16 vCPUs (AMD EPYC, Intel Xeon).", "levels of the glass in our DFT code, once with HSE06 and twice with dielectric-dependent PBE0, 6 runs (101 atoms): 236 to 787 s each on 16 vCPUs (AMD EPYC, Intel Xeon).", "melt and quench of the insulator on the channel with PET-MAD, 10 runs (219 atoms): 1,237 to 3,216 s each on 16 vCPUs (AMD EPYC).", "r²SCAN relaxation of the stack in our DFT code, 10 runs (219 atoms): 175 to 739 s each on 16 vCPUs (AMD EPYC, Intel Xeon)."]}